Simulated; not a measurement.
{"formula": "ScNiRhIn", "space_group": "F-43m", "property": "optical response and colour of a metal", "method": {"name": "r²SCAN", "program": "dft", "known_error": "In our tests on 21 metals, its reflectance near 633 nm missed the measured one by 4 percentage points in the median, but by 19 to 28 in copper, TiN and AuAl₂, and in an earlier test by 38 in VN."}, "notes": ["The spectrum is that of independent particles, without local fields or spin–orbit coupling. The free electrons' damping isn't calculated, but taken as 0.1 eV. The transitions between bands are smeared by 0.1 eV, and their lifetimes, which would smooth peaks and dips, are left out.", "A reflectance is a flat surface's at normal incidence, and the colour is that of its mirror reflection in daylight. They and ε are means over polarisations. The film is free-standing and has that mean ε, and the sunlight is AM1.5G. The sphere is far smaller than the wavelength, and a value for a range is a mean over photon energy. The dip is the lowest clear local minimum from 390 to 750 nm, and its place is only rough.", "These are the figures of the magnetic order that is given, and can change much with that order. The plasma energy and colour can be far off if the moments are false.", "The lowest plasmon is taken as the first energy at which ε₁ rises through zero with an ε₂ under 2, or under 5 if that zero is sharp. The strongest peak of energy loss can lie far higher. Over 8 eV ε₁ often grazes zero, so the plasmon can be many eV wide, and another zero could have counted. Its energy hasn't been tested against measurement."], "caution": "The crystal's structure or ground state is in some doubt; see the notes after the results.", "values": {"unscreened_plasma_energy_of_free_electrons_eV": 5.03, "lowest_plasmon_eV": 13.35, "interband_onset_eV": null, "reflectance_percent": {"450 nm": 42, "550 nm": 44, "633 nm": 46, "650 nm": 46}, "permittivity_at_633_nm": {"ε1": 1.3, "ε2": 14}, "dip_in_reflectance": {"wavelength_nm": 500, "reflectance_percent": 41}, "interband_ε2": {"0.5 eV": 29, "0.75 eV": 23, "1 eV": 20, "1.25 eV": 19, "1.5 eV": 21, "2 eV": 14, "3 eV": 14, "5 eV": 7.8}, "colour_CIELAB": {"L*": 73, "a*": 3, "b*": 2, "C*": 3}, "sunlight_absorbed_by_an_opaque_piece_percent": 45, "daylight_through_a_10_nm_film_percent": 33, "absorption_of_a_small_sphere_in_water_um2_per_um3": {"400 to 700 nm": 17, "700 to 1350 nm": 7.3}, "mean_interband_ε2_from_800_to_2500_nm": 22}, "structure": {"cell": {"a": 6.334}, "sites": [["Sc", "4a", 0, 0, 0], ["Ni", "4c", 0.25, 0.25, 0.25], ["Rh", "4d", 0.75, 0.75, 0.75], ["In", "4b", 0.5, 0.5, 0.5]], "relaxed_in": "r²SCAN", "starting_structure": "a calculated one from the Open Quantum Materials Database"}, "ground_state": {"method": "r²SCAN", "program": "dft", "energy_above_hull_meV_per_atom": 54, "magnetic_order": "ferromagnetic", "kind_of_order_is_decided_in_this_method": false}, "notes_on_the_results": {"notes": ["The mean ε₁ first rises through zero at 1.87 eV, but with an ε₂ of 13 that is too damped to count as a plasmon. The lowest zero that is sharp, or has little loss, is the plasmon at 13.35 eV.", "Up to 8 eV, the mean ε₂ of the transitions between bands has a local peak of 15 at 4.3 eV. It is already over 1 at 0.3 eV, the lowest energy that is looked at, so no onset is given. A clear window, in which it stays under 1 just above the plasmon, is looked for only where the plasmon lies under 5 eV.", "The absorption of a small sphere of it in water has no strong, clear peak between 0.5 and 5 eV, but rises to 69 μm² per μm³ by 5 eV. The sphere's plasmon needs ε₁ near −3.5 and a small ε₂.", "The remaining notes are on the crystal's structure and ground state.", "The magnetic order is undecided, since the lowest states are too close to rank with confidence. DFT often gives a metal weak moments that the real one lacks, so this one's may not be real."]}, "run_times": {"this_property": ["r²SCAN single point with independent-particle optics (4 atoms, 15×15×15 k-mesh, 66 bands, k·p interpolation between the k-points, spin-polarised): 90 s on 4 vCPUs (AMD EPYC)."]}}